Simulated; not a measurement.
{"material": "amorphous SiO₂/largely crystalline HfO₂ with an oxide layer of 75% Zr and 25% Gd", "family": "dipole layers between amorphous silica and largely crystalline hafnia", "design": {"dopant": "Gd", "codopant": "Zr", "share": 75}, "added_cations_1e14_per_cm2": {"Gd": 1.81, "Zr": 5.44}, "method": "Learned potentials made this structure. NEP89 quenched the two films, and PET-MAD relaxed them, and then, with every mass set to 25 u, melted the middle of the stack at 5000 K, held it at 3200 K for 4.5 ps, cooled it to 1400 K in 9 ps and then to 100 K, and relaxed it. r²SCAN in VASP at 420 eV (PAW, Γ point, dipole correction) then relaxed it for up to 12 steps, towards 0.12 eV/Å. Atoms tagged 0 stayed where the potentials put them, and those tagged 2 moved as one body. A threshold shift is the vacuum step of a blank, which is the same stack with a layer of HfO₂, less this stack's. The learned potential is poor for open 4f shells, so it melted Y in place of Gd, and only the DFT relaxation tells the two apart. There Gd is trivalent, with its 4f electrons held in the core, so their levels are left out of the gap. Our DFT code has no PAW file of Eu, Gd or Yb with 4f in the core, so VASP calculated these cells. The undoped ones are our DFT code's.", "check_against_measurements": "This method missed its check: for six elements, differences between mean shifts were 0.32 V off, where 0.25 was allowed and predicting no change gives 0.44. That supports a large change's direction, and not its size. The other quantities are unchecked. Measured with Gd alone, in other stacks: about −0.35 V from a cap of unknown dose, though +0.11 V without the gate's silicon overlayer (Caraveo-Frescas et al., Applied Physics Letters, 2012). No measured shift was compared for Zr.", "limits": "There is no silicon channel, gate metal or fixed charge, and the layer was put at the interface by hand. The potentials have no explicit long-range electrostatics. PET-MAD's energies favour large dipoles more than r²SCAN's do, so it probably exaggerates differences between layers. The slab's free faces can set its gap. The melt's height is fixed by an assumed volume for each oxide, which the added thickness mostly repeats.", "note": "This is one small glass. Its step scatters from glass to glass by 0.6 to 1.2 V, depending on the layer, so only the mean of many is a prediction. A state's shares are of its weight inside VASP's PAW spheres, and another division would give other shares.", "zero_of_the_shifts": "The blank only adds HfO₂ to HfO₂, which should shift nothing, yet its vacuum step lies 0.26 ± 0.05 V from that of the stack with no layer, for an unknown cause. So the zero of these shifts is unsure by about that much, and those from the blank were mostly more negative than the measured ones. This layer's mean shift is negative from the blank and positive from the stack with no layer, so the calculation doesn't show which way it moves a threshold.", "threshold_shift_of_all_cells_V": {"mean": -0.094, "standard_error": 0.072, "cells": 128, "mean_from_the_stack_with_no_layer": 0.171}, "r2SCAN": {"vacuum_step_hafnia_less_silica_eV": -1.012, "slab_gap_eV": 3.455, "highest_filled_state_shares": {"Si": 0.0, "O": 0.92, "Hf": 0.08, "Zr": 0.0, "Gd": 0.0}, "lowest_empty_state_shares": {"Si": 0.0, "O": 0.16, "Hf": 0.83, "Zr": 0.0, "Gd": 0.0}, "threshold_shift_V": -0.148, "largest_force_left_eV_per_angstrom": 0.06, "dopants": {"Gd": {"effective_coordination_number": 5.6, "oxygen_bond_angstrom": 2.319, "share_of_its_oxygens_on_Si": 0.15, "share_of_its_oxygens_on_Hf": 0.77}, "Zr": {"effective_coordination_number": 5.64, "oxygen_bond_angstrom": 2.096, "share_of_its_oxygens_on_Si": 0.23, "share_of_its_oxygens_on_Hf": 0.65}}, "Si_O_Si_bridges": 44, "oxygens_on_one_Si": 8, "O_O_bonds": 0}, "structure_from_the_learned_potentials": {"cell_angstrom": [10.5, 10.5, 30.0], "elements": "Si Si O O Si O Si O Si Si O O O O O O Si O O Si O O Si O O O O O Si O O O O Si O O Si Si O O Si O Si Si O O Si Si O O O O O O Si O O O O O O O Si O O Si O Si Si O O Si O O O O O O Hf O Hf O O O Hf O O O O O O O Hf O O Hf O O O Hf O Hf Hf Hf Hf O Hf O Hf Hf O Hf O O O O O Hf O O Hf Hf O O Hf Hf O O O O O O O O O Hf Hf O O O Hf O Hf Hf O Zr O O Zr O Zr O Zr O O O Gd O O Zr O O O O Zr Gd O", "tags": "01010000111000011101111001001111111001100001110001010110001110011110111022211112211121111122122211112122122121122121211221212111121112221121111211111111111111111111111", "positions_angstrom": [[4.026, 0.804, 6.388], [9.19, 6.435, 13.099], [7.85, 9.579, 5.541], [7.961, 6.562, 10.052], [6.425, 9.243, 6.299], [7.815, 1.216, 8.755], [9.622, 6.257, 6.217], [5.628, 2.714, 9.035], [4.822, 8.263, 12.09], [2.608, 2.683, 10.863], [2.518, 5.893, 12.108], [0.784, 2.546, 5.697], [5.471, 4.987, 5.748], [0.204, 5.222, 5.516], [9.85, 6.064, 7.835], [6.25, 8.062, 11.366], [7.158, 2.493, 9.481], [1.864, 9.961, 9.81], [6.724, 6.075, 7.809], [7.117, 5.46, 9.242], [10.369, 4.366, 9.926], [3.56, 3.892, 10.417], [10.444, 4.047, 11.505], [9.876, 7.841, 5.87], [8.093, 5.905, 5.707], [4.789, 9.874, 12.5], [2.8, 4.302, 5.636], [1.184, 4.244, 7.709], [7.784, 7.942, 10.919], [7.138, 2.012, 11.006], [1.629, 6.227, 9.513], [2.088, 2.001, 9.504], [6.949, 2.82, 13.368], [4.719, 4.044, 9.323], [5.681, 5.185, 9.957], [3.598, 0.368, 7.921], [8.024, 10.09, 8.665], [2.238, 6.932, 10.903], [3.833, 10.035, 19.948], [4.524, 2.376, 6.231], [1.084, 0.961, 6.0], [5.212, 10.276, 5.915], [9.383, 9.387, 6.111], [10.021, 0.304, 13.236], [10.195, 5.424, 12.293], [3.51, 1.633, 11.685], [1.238, 4.073, 6.097], [2.177, 0.593, 8.71], [4.113, 4.438, 7.888], [3.401, 1.129, 14.19], [6.049, 7.687, 5.9], [3.657, 7.828, 10.976], [2.629, 0.649, 5.519], [8.182, 9.292, 10.078], [7.982, 2.158, 12.351], [6.734, 9.429, 7.901], [9.28, 9.691, 7.716], [1.032, 0.646, 7.587], [7.831, 3.966, 9.18], [1.379, 3.251, 11.796], [1.055, 8.009, 11.284], [10.432, 10.447, 5.418], [4.257, 4.004, 6.331], [9.3, 3.03, 11.992], [8.779, 7.728, 12.191], [1.292, 9.6, 11.283], [0.006, 0.001, 11.704], [0.467, 5.274, 8.729], [3.561, 0.405, 12.764], [8.488, 0.786, 13.027], [2.274, 9.967, 12.504], [6.55, 6.152, 6.214], [5.417, 9.86, 23.77], [7.883, 8.441, 22.427], [2.868, 9.984, 23.883], [6.206, 8.716, 17.91], [1.254, 2.998, 20.068], [4.376, 3.086, 20.308], [4.964, 1.302, 19.772], [10.391, 10.011, 23.926], [9.719, 1.437, 23.573], [10.101, 9.574, 14.251], [0.066, 1.361, 21.851], [3.847, 6.772, 19.614], [9.486, 4.774, 23.44], [0.902, 1.144, 18.167], [1.172, 8.347, 18.624], [9.039, 1.644, 17.839], [8.716, 8.257, 18.269], [0.157, 4.78, 21.823], [2.979, 6.641, 23.811], [7.907, 4.589, 22.256], [7.722, 10.232, 18.219], [0.483, 3.1, 23.72], [8.352, 6.467, 23.901], [6.639, 10.045, 22.2], [9.044, 3.184, 19.818], [6.537, 1.532, 18.495], [5.369, 5.08, 21.848], [2.232, 6.591, 18.212], [5.447, 1.385, 21.964], [5.006, 8.446, 19.603], [4.122, 8.323, 23.321], [1.812, 3.096, 22.194], [10.186, 1.503, 19.762], [2.635, 8.35, 21.907], [1.524, 10.047, 22.277], [3.566, 8.572, 17.76], [4.174, 1.137, 23.574], [0.741, 8.248, 15.276], [6.421, 6.725, 20.063], [9.544, 8.116, 23.478], [0.292, 6.527, 23.782], [0.79, 2.725, 16.302], [2.713, 4.888, 21.966], [3.532, 6.28, 16.359], [5.7, 1.827, 24.582], [4.823, 4.974, 19.925], [0.108, 8.292, 21.852], [8.57, 3.047, 24.282], [6.848, 6.415, 22.383], [10.196, 4.882, 19.746], [7.958, 0.957, 22.852], [6.219, 3.274, 16.332], [4.242, 5.024, 23.475], [10.24, 0.781, 16.273], [1.141, 10.203, 20.263], [6.41, 10.084, 20.173], [8.559, 10.222, 16.423], [3.398, 3.101, 23.644], [3.29, 3.132, 16.284], [5.318, 8.333, 21.695], [0.829, 6.852, 16.688], [5.471, 6.853, 23.758], [2.652, 1.232, 22.052], [1.606, 6.551, 22.213], [7.734, 3.238, 17.722], [9.101, 10.237, 19.766], [5.93, 4.38, 24.262], [6.204, 4.516, 18.569], [2.29, 10.076, 18.514], [6.258, 6.304, 16.66], [10.106, 8.351, 19.78], [6.76, 2.894, 23.342], [7.849, 5.668, 13.557], [2.131, 2.941, 18.028], [0.941, 4.751, 18.07], [9.992, 6.761, 14.476], [7.52, 6.635, 18.365], [4.768, 7.427, 13.499], [6.924, 4.27, 14.607], [8.813, 5.083, 17.98], [3.199, 6.008, 13.974], [3.453, 1.378, 18.349], [9.098, 6.561, 20.114], [4.868, 4.819, 14.599], [10.431, 4.952, 16.02], [2.414, 7.79, 14.481], [1.22, 6.373, 20.104], [4.738, 4.594, 16.73], [8.571, 3.768, 15.806], [1.2, 9.911, 16.447], [1.739, 4.57, 14.486], [0.307, 1.436, 14.198], [2.096, 2.625, 14.715], [4.895, 7.947, 16.096], [3.432, 4.626, 18.392]]}, "structure_after_r2SCAN": {"cell_angstrom": [10.5, 10.5, 30.0], "elements": "Si Si O O Si O Si O Si Si O O O O O O Si O O Si O O Si O O O O O Si O O O O Si O O Si Si O O Si O Si Si O O Si Si O O O O O O Si O O O O O O O Si O O Si O Si Si O O Si O O O O O O Hf O Hf O O O Hf O O O O O O O Hf O O Hf O O O Hf O Hf Hf Hf Hf O Hf O Hf Hf O Hf O O O O O Hf O O Hf Hf O O Hf Hf O O O O O O O O O Hf Hf O O O Hf O Hf Hf O Zr O O Zr O Zr O Zr O O O Gd O O Zr O O O O Zr Gd O", "tags": "01010000111000011101111001001111111001100001110001010110001110011110111022211112211121111122122211112122122121122121211221212111121112221121111211111111111111111111111", "positions_angstrom": [[4.026, 0.804, 6.388], [9.062, 6.417, 13.058], [7.85, 9.579, 5.541], [7.899, 6.589, 10.056], [6.425, 9.243, 6.299], [7.815, 1.216, 8.755], [9.622, 6.257, 6.217], [5.628, 2.714, 9.035], [4.72, 8.235, 12.104], [2.574, 2.673, 10.865], [2.351, 5.886, 12.073], [0.784, 2.546, 5.697], [5.471, 4.987, 5.748], [0.204, 5.222, 5.516], [9.85, 6.064, 7.835], [6.159, 8.091, 11.379], [7.157, 2.498, 9.472], [1.833, 9.964, 9.802], [6.724, 6.075, 7.809], [7.092, 5.466, 9.246], [10.377, 4.35, 9.919], [3.544, 3.872, 10.426], [10.392, 4.034, 11.501], [9.876, 7.841, 5.87], [8.093, 5.905, 5.707], [4.652, 9.831, 12.572], [2.8, 4.302, 5.636], [1.184, 4.244, 7.709], [7.694, 7.965, 10.919], [7.104, 2.03, 10.995], [1.608, 6.246, 9.471], [2.073, 2.003, 9.494], [6.842, 2.87, 13.349], [4.705, 4.033, 9.328], [5.659, 5.179, 9.965], [3.598, 0.368, 7.921], [8.024, 10.09, 8.665], [2.151, 6.947, 10.876], [3.408, 9.995, 19.909], [4.524, 2.376, 6.231], [1.084, 0.961, 6.0], [5.212, 10.276, 5.915], [9.383, 9.387, 6.111], [9.866, 0.263, 13.184], [10.078, 5.424, 12.246], [3.461, 1.598, 11.673], [1.238, 4.073, 6.097], [2.177, 0.593, 8.71], [4.113, 4.438, 7.888], [3.218, 1.141, 14.176], [6.049, 7.687, 5.9], [3.572, 7.816, 10.972], [2.629, 0.649, 5.519], [8.134, 9.3, 10.084], [7.895, 2.192, 12.365], [6.734, 9.429, 7.901], [9.28, 9.691, 7.716], [1.032, 0.646, 7.587], [7.824, 3.98, 9.189], [1.329, 3.221, 11.8], [0.954, 8.018, 11.224], [10.432, 10.447, 5.418], [4.257, 4.004, 6.331], [9.253, 3.016, 12.01], [8.667, 7.737, 12.196], [1.183, 9.611, 11.245], [-0.113, 0.009, 11.65], [0.467, 5.274, 8.729], [3.438, 0.39, 12.77], [8.346, 0.787, 13.015], [2.143, 9.969, 12.486], [6.55, 6.152, 6.214], [4.874, 9.815, 23.706], [7.339, 8.396, 22.364], [2.324, 9.938, 23.82], [5.853, 8.648, 17.872], [0.792, 2.964, 20.018], [4.066, 3.045, 20.159], [4.584, 1.237, 19.681], [9.847, 9.966, 23.862], [9.175, 1.392, 23.51], [9.936, 9.489, 14.135], [-0.472, 1.316, 21.786], [3.424, 6.739, 19.584], [8.942, 4.729, 23.377], [0.52, 1.102, 18.132], [0.802, 8.303, 18.594], [8.685, 1.628, 17.765], [8.357, 8.209, 18.19], [-0.379, 4.75, 21.758], [2.435, 6.596, 23.747], [7.363, 4.544, 22.193], [7.357, 10.167, 18.123], [-0.061, 3.055, 23.656], [7.808, 6.421, 23.837], [6.095, 10.0, 22.136], [8.603, 3.146, 19.737], [6.173, 1.454, 18.404], [4.826, 5.052, 21.79], [1.854, 6.533, 18.196], [4.903, 1.34, 21.901], [4.578, 8.41, 19.543], [3.578, 8.278, 23.258], [1.268, 3.051, 22.13], [9.753, 1.461, 19.692], [2.091, 8.305, 21.844], [0.98, 10.002, 22.213], [3.211, 8.542, 17.741], [3.63, 1.092, 23.51], [0.564, 8.249, 15.233], [5.975, 6.682, 20.023], [9.0, 8.071, 23.414], [-0.252, 6.481, 23.718], [0.503, 2.703, 16.266], [2.169, 4.843, 21.903], [3.257, 6.217, 16.337], [5.156, 1.782, 24.518], [4.444, 4.952, 19.843], [-0.432, 8.25, 21.792], [8.026, 3.001, 24.218], [6.304, 6.37, 22.32], [9.754, 4.847, 19.672], [7.414, 0.911, 22.789], [5.912, 3.237, 16.259], [3.698, 4.979, 23.412], [9.95, 0.778, 16.261], [0.672, 10.157, 20.204], [5.967, 10.041, 20.112], [8.308, 10.171, 16.382], [2.855, 3.056, 23.581], [2.988, 3.088, 16.286], [4.789, 8.303, 21.636], [0.597, 6.847, 16.627], [4.927, 6.808, 23.694], [2.108, 1.187, 21.989], [1.062, 6.506, 22.149], [7.386, 3.198, 17.664], [8.678, 10.198, 19.672], [5.387, 4.334, 24.198], [5.846, 4.516, 18.49], [1.897, 10.024, 18.486], [5.998, 6.239, 16.526], [9.706, 8.302, 19.71], [6.216, 2.849, 23.279], [7.736, 5.632, 13.534], [1.775, 2.908, 18.01], [0.574, 4.729, 18.035], [9.868, 6.756, 14.423], [7.143, 6.595, 18.324], [4.611, 7.349, 13.473], [6.666, 4.318, 14.59], [8.451, 5.055, 17.927], [2.976, 5.977, 13.953], [3.063, 1.318, 18.302], [8.651, 6.523, 20.035], [4.567, 4.748, 14.54], [10.139, 4.932, 15.947], [2.28, 7.808, 14.51], [0.735, 6.355, 20.046], [4.424, 4.537, 16.69], [8.264, 3.728, 15.791], [0.911, 9.902, 16.419], [1.505, 4.536, 14.436], [0.125, 1.375, 14.184], [1.859, 2.59, 14.685], [4.58, 7.933, 16.026], [3.06, 4.604, 18.352]]}, "run_times": ["melt and quench of 2 cells with the learned potential PET-MAD, 64 runs (167 atoms): 2,199 to 8,080 s each on 4 vCPUs (AMD EPYC, Intel Xeon).", "r²SCAN relaxation in VASP, 128 runs (167 atoms): 835 to 5,429 s each on 16 vCPUs (AMD EPYC, Intel Xeon).", "HSE06 single point in VASP, 4 runs (167 atoms): 1,705 to 3,071 s each on 16 vCPUs (AMD EPYC, Intel Xeon)."]}